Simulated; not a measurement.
{"formula": "TiGe2", "space_group": "Fddd", "property": "dilute substitutional solute", "of": {"solute": "Ag"}, "method": {"name": "r²SCAN supercell, relaxed in a fixed cell and corrected for its strain", "program": "dft", "known_error": "In pure non-magnetic metals, plain r²SCAN missed 22 measured heats of solution by 0.13 eV on average and up to 0.5, 32 changes of volume by 0.6 Å³ and up to 3.8, with transition metals' the worst, and 18 bindings with a vacancy by 0.07 eV and up to 0.2, and all three heats at saturation were 0.3 to 0.7 eV too high; no compound was checked."}, "notes": ["One atom of Ag took the place of one of Ge or Ti in a supercell of 48 atoms that repeats every 10.0 Å, and the atoms were relaxed in the fixed cell. Each of two unlike sites was calculated.", "No site between the atoms was calculated. Each relaxation kept its starting symmetry, so a lower form with less would have been missed. Zero-point motion and the entropy of vibrations are left out.", "The remaining notes are on the crystal's structure and ground state.", "A real form can lie above another if it is made at high pressure or temperature. DFT can also misrank two forms, as r²SCAN puts rutile above anatase, and hcp Co above bcc."], "caution": "The crystal's structure or ground state is in some doubt; see the notes after the results.", "values": {"replaces": "Ge", "heat_of_solution_from_its_element_eV": 1.31, "chemical_potential_of_the_replaced_atom_for_that_heat_from_its_element_eV": 0.0, "heat_of_solution_at_saturation_eV": 1.31, "change_of_volume_Å3_per_solute_atom": 6.0}, "structure": {"origin_choice": 2, "cell": {"a": 5.031, "b": 8.618, "c": 8.755}, "sites": [["Ti", "8a", 0.125, 0.125, 0.125], ["Ge", "16f", 0.125, 0.4572, 0.125]], "relaxed_in": "r²SCAN", "starting_structure": "a calculated one from the Materials Project"}, "ground_state": {"method": "r²SCAN", "program": "dft", "energy_above_hull_meV_per_atom": 48, "magnetic_order": "none"}, "notes_on_the_results": {"notes": ["Its heat of solution on Ge is 1.31 eV, counted from fcc Ag (space group Fm-3m). That is for the growth of the host that favours the solute most, with a chemical potential, counted from the element at 0 K, of 0.00 eV for Ge, in equilibrium with solid Ti₅Ge₄ from the Materials Project. It would be 2.00 eV on Ti, in the growth that favours each. None of the compounds of Ag that were calculated would form first in that growth, so the heat at saturation is the same. The higher that is, the less dissolves. The host lies 48 meV per atom above its competing phases, which set the chemical potentials. Its own atoms' are on average that much higher, and one element's may be several times that, which would shift the heats.", "Relaxing moves the nearest atoms: 5 Ti by 0.08 Å outwards on average; 5 Ge by between 0.14 Å inwards and 0.01 Å outwards. By the cell's stress and the host's bulk modulus, each atom of Ag would swell the crystal by 6.0 Å³, or 38% of a mean atom's volume. For the fixed cell's strain, 0.01 eV has been taken off its energy there. The Ag has next to no moment.", "The remaining notes are on the crystal's structure and ground state.", "Another structure of this formula, one built by analogy with a form of HfGe₂, in space group Cmcm, lies 10 meV per atom below the crystal."]}, "run_times": {"this_property": ["Choice of a supercell: 3 s on 16 vCPUs (AMD EPYC).", "r²SCAN single point, 3 runs (6 atoms, 12×12×12 k-mesh): 22 to 30 s each on 4 vCPUs (AMD EPYC), summing to 79 s.", "r²SCAN single point, 4 runs (48 atoms): from 62 s (3×3×3 k-mesh, spin-polarised) to 2.7 min (6×6×6 k-mesh) on 16 vCPUs (AMD EPYC), summing to 6.7 min.", "r²SCAN relaxation in a fixed cell, 4 runs (48 atoms, 3×3×3 k-mesh): from 42 s (4 steps) to 54 s (5 steps) on 16 vCPUs (AMD EPYC), summing to 3.1 min.", "Together these used 2.7 vCPU-hours.", "Its runs, timed or not, include those on the perfect crystal, but not any shared ones behind its elements' energies and its competing phases."]}}